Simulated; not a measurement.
{"formula": "Na2PdIrF8", "space_group": "P-1", "property": "Mössbauer parameters", "of": {"nucleus": "193Ir"}, "method": {"name": "r²SCAN", "program": "dft", "known_error": "These runs use the DFT code's usual PAW data, as the ground state did."}, "notes": ["The hyperfine field rests on the calculated magnetic order, leaves out its orbital and dipolar parts, which can be as large, and isn't given as a value. It has hardly been tested at this nucleus, and may be several times off.", "Spin–orbit coupling is left out, which can move the gradients at and beside Ir. In our tests it moved some heavy elements' by next to nothing, and Bi's in Bi₂Se₃ by over half.", "The gradients are those of the magnetic state, whose order, uneven filling of the orbitals or slight distortion can give a site a gradient or an asymmetry that the structure's symmetry forbids.", "The gradient at Ir depends on how its open d shell is filled, which spin–orbit coupling, left out here, can change. In our tests on four salts of Fe with nearly degenerate d orbitals, the splittings were mostly 1.6 to 3 times too large.", "The remaining notes are on the crystal's structure and ground state.", "The magnetic orders were compared without spin–orbit coupling, which is strong on Ir, and can change which is lowest.", "r²SCAN can choose the wrong magnetic order, or give one to a crystal that really has none."], "caution": "The crystal's structure or ground state is in some doubt; see the notes after the results.", "values": {"sites": {"Ir": {"isomer_shift_mm_per_s": -1.7, "quadrupole_splitting_mm_per_s": -4.0, "Vzz_1e21_V_per_m2": -25.9, "asymmetry": 0.12, "Vzz_axis": "towards a neighbouring F", "contact_hyperfine_field_T": null}}}, "structure": {"cell": {"a": 4.899, "b": 4.912, "c": 6.998, "alpha": 87.27, "beta": 85.86, "gamma": 86.47}, "sites": [["Na", "2i", 0.4825, 0.4729, 0.7564], ["Pd", "1a", 0, 0, 0], ["Ir", "1b", 0, 0, 0.5], ["F", "2i", 0.1585, 0.1317, 0.7313], ["F", "2i", 0.2561, 0.1646, 0.3178], ["F", "2i", 0.2454, 0.6786, 0.5088], ["F", "2i", 0.2745, 0.6965, 0.0026]], "relaxed_in": "r²SCAN", "starting_structure": "a calculated one from the Alexandria database"}, "ground_state": {"method": "r²SCAN", "program": "dft", "energy_above_hull_meV_per_atom": 36, "magnetic_order": "ferromagnetic", "kind_of_order_is_decided_in_this_method": false}, "notes_on_the_results": {"notes": ["The parameters are for atoms at rest. Velocities are for the γ ray of 73 keV. The splitting has the sign of eQVzz, for the ground level's tabulated quadrupole moment Q of +751 mb (Stone, IAEA, INDC(NDS)-0833, 2021).", "At Ir the calculation gives a contact hyperfine field of −44.7 T, counted as positive along the crystal's net spin moment.", "By Löwdin's projections in the DFT code, Ir's d orbitals hold 6.70 electrons, and dxy + dx²−y² − (dxz + dyz)/2 − dz² is −0.59, with z along the axis of Vzz. These counts move charge from anions to cations, so they compare only between sites with like neighbours, and to about 0.03 electron. A positive imbalance makes Vzz more positive, but uneven p orbitals, which aren't counted, often outweigh it.", "The isomer shift is against Ir metal, from the density at the nucleus by a straight line that is fitted to the measured shifts of 7 sites. So few sites make the known error itself unsure, and five of them are complex ions, which we calculated in salts of our own choice.", "The remaining notes are on the crystal's structure and ground state.", "The magnetic order is undecided, since the lowest states are too close to rank with confidence.", "Without a U, the gap in r²SCAN of a compound with moments on an open d shell can be several times too narrow.", "We don't give the band gap with spin–orbit coupling, which is in doubt."]}, "run_times": {"this_property": ["r²SCAN single point with electric field gradients (12 atoms, 240 k-points, spin-polarised): 79 s on 4 vCPUs (Intel Xeon).", "r²SCAN single point (12 atoms, 240 k-points, spin-polarised): 35 s on 16 vCPUs (Intel Xeon).", "Together these used 15 vCPU-minutes."]}}